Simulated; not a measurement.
{"formula": "PdI2Br", "space_group": "Pmmn", "property": "Bader charges", "method": {"name": "r²SCAN+rVV10, with Bader's analysis of the density", "program": "our DFT code", "known_error": "In our tests on over 100 crystals, our DFT code's and VASP's mean charges of an element differed by 0.01 e in the median, and by about 0.3 e at most, in perchlorates, where our DFT code's match a calculation with all the electrons."}, "notes": ["Sites are numbered by element in the order of the structure's list, and are given only where an element's atoms differ by 0.05 e or more.", "A Bader charge is not an oxidation state: in a salt it's usually smaller, and in an alloy it also counts how the atoms share the space.", "Our own script averages the atoms' charges, and gives any maximum of the density on a bond between two like atoms of a non-metal or metalloid to those atoms.", "Electrons between the atoms, as in an electride, count as an atom's unless the density has a maximum there.", "The values leave out spin–orbit coupling."], "caution": "The crystal's structure or ground state is in some doubt; see the notes after the results.", "structure": {"origin_choice": 2, "cell": {"a": 3.797, "b": 5.725, "c": 10.882}, "sites": [["Pd", "2a", 0.25, 0.25, 0.2434], ["I", "2b", 0.25, 0.75, 0.2442], ["I", "2b", 0.25, 0.75, 0.5871], ["Br", "2b", 0.25, 0.75, 0.9129]], "relaxed_in": "r²SCAN+rVV10", "starting_structure": "a calculated one from the Alexandria database"}, "values": {"mean_charges_e": {"Pd": 0.36, "I": -0.05, "Br": -0.25}, "charges_of_unlike_sites_e": {"I1": -0.13, "I2": 0.02}, "mean_basin_volumes_Å3": {"Pd": 16.7, "I": 35.5, "Br": 30.6}}, "ground_state": {"method": "r²SCAN+rVV10", "program": "our DFT code", "energy_above_hull_meV_per_atom": 49, "magnetic_order": "none"}, "notes_on_the_results": {"notes": ["The remaining notes are on the crystal's structure and ground state.", "The crystal's relaxation moved far from the starting structure.", "The crystal's relaxation began in space group P2_1/m with 8 atoms in the primitive cell, and ended within 0.03 Å of the higher symmetry of space group Pmmn.", "In our runs, under 1% of the halogen-rich crystals that began from a measured structure were metals without moments. So the real crystal may distort, split its valences or take moments, and have a gap, though HSE06 seldom opened one in such a metal's own structure."]}, "run_times": {"this_property": ["Our DFT code, r²SCAN+rVV10 single point with Bader charges (8 atoms, 360 k-points): 26 s on 16 vCPUs (Intel Xeon)."]}}